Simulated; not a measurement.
{"formula": "SrAu2Al3", "space_group": "C2/m", "property": "Bader charges", "method": {"name": "r²SCAN, with Bader's analysis of the density", "program": "our DFT code", "known_error": "In our tests on over 100 crystals, our DFT code's and VASP's mean charges of an element differed by 0.01 e in the median, and by about 0.3 e at most, in perchlorates, where our DFT code's match a calculation with all the electrons."}, "notes": ["Sites are numbered by element in the order of the structure's list, and are given only where an element's atoms differ by 0.05 e or more.", "A Bader charge is not an oxidation state: in a salt it's usually smaller, and in an alloy it also counts how the atoms share the space.", "Our own script averages the atoms' charges, and gives any maximum of the density on a bond between two like atoms of a non-metal or metalloid to those atoms.", "Electrons between the atoms, as in an electride, count as an atom's unless the density has a maximum there.", "The values leave out spin–orbit coupling."], "structure": {"cell": {"a": 15.38, "b": 4.301, "c": 8.423, "beta": 112.97}, "sites": [["Sr", "4i", 0.147, 0, 0.0831], ["Au", "4i", 0.1708, 0, 0.6242], ["Au", "4i", 0.4864, 0, 0.8234], ["Al", "4i", 0.015, 0, 0.3466], ["Al", "4i", 0.3239, 0, 0.5602], ["Al", "4i", 0.3785, 0, 0.2707]], "relaxed_in": "r²SCAN", "starting_structure": "a calculated one from the Alexandria database"}, "values": {"mean_charges_e": {"Sr": 1.4, "Au": -2.88, "Al": 1.46}, "charges_of_unlike_sites_e": {"Au1": -3.19, "Au2": -2.57, "Al1": 1.45, "Al2": 1.63, "Al3": 1.29}, "mean_basin_volumes_Å3": {"Sr": 20.1, "Au": 36.9, "Al": 11.4}}, "ground_state": {"method": "r²SCAN", "program": "our DFT code", "energy_above_hull_meV_per_atom": 75, "magnetic_order": "none"}, "notes_on_the_results": {"notes": ["The remaining notes are on the crystal's structure and ground state.", "Another structure of this formula, one from Alexandria in space group C2/m too but with its atoms arranged differently, lies 49 meV per atom below the crystal."]}, "run_times": {"this_property": ["Our DFT code, r²SCAN single point with Bader charges (12 atoms, 384 k-points): 17 s on 16 vCPUs (Intel Xeon)."]}}